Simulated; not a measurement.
{"formula": "La2Rh3", "space_group": "Cmce", "property": "plasma frequency and Fermi velocity", "method": {"name": "r²SCAN", "program": "The DFT code and BoltzTraP2 26.3.1", "known_error": "In our tests on 28 metals, its plasma frequencies missed the measured ones by 13% in the median and were mostly too high, most of all in the magnets Fe and FeSn, at 1.7 and 2.6 times the measured."}, "notes": ["BoltzTraP2 interpolated the bands from 1151 irreducible k-points. The sums over the Fermi surface are at 300 K, without spin–orbit coupling. The plasma frequency is Drude's, unscreened. All electrons are taken to have one mean free path λ, which isn't calculated. Correlations that make electrons heavier are left out."], "values": {"plasma_frequency_eV": 2.91, "rms_fermi_velocity_1e5_m_per_s": 2.73, "resistivity_times_mean_free_path_1e-16_ohm_m2": 18.0, "lowest_plasma_frequency_eV": 1.91, "highest_plasma_frequency_eV": 3.32, "resistivity_times_mean_free_path_along_best_axis_1e-16_ohm_m2": 12.9, "resistivity_times_mean_free_path_along_worst_axis_1e-16_ohm_m2": 35.5}, "structure": {"cell": {"a": 5.607, "b": 9.627, "c": 7.88}, "sites": [["La", "8f", 0, 0.1543, 0.3998], ["Rh", "4a", 0, 0, 0], ["Rh", "8e", 0.25, 0.3915, 0.25]], "relaxed_in": "r²SCAN", "starting_structure": "a calculated one from the Alexandria database"}, "ground_state": {"method": "r²SCAN", "program": "dft", "energy_above_hull_meV_per_atom": 79, "magnetic_order": "none"}, "notes_on_the_results": {"notes": ["The plasma frequency is 3.32 eV along c, 3.28 along a and 1.91 along b, with a root mean square of 2.91. On their own k-mesh, these sums have 0.93 states per eV and atom at the Fermi level.", "The resistivity times λ is 12.9 × 10⁻¹⁶ Ω m² along c, 16.3 along a and 35.5 along b, with a harmonic mean of 18.0."]}, "run_times": {"this_property": ["r²SCAN single point with band energies, 8 runs (10 atoms, 245 k-points): from 9 s (bands at 78 k-points) to 21 s (bands at 575 k-points) on 16 vCPUs (AMD EPYC), summing to 2.2 min.", "BoltzTraP2, band interpolation and Boltzmann transport, 4 runs (10 atoms, 6 bands): from 3 s (78 irreducible k-points) to 9 s (1,151 irreducible k-points) on 4 vCPUs (Intel Xeon), summing to 19 s.", "Together these used 37 vCPU-minutes."]}}